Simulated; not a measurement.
{"formula": "Y3Cu3Al", "space_group": "C2/m", "property": "electric field gradients and quadrupole couplings", "method": {"name": "r²SCAN", "program": "dft", "known_error": "In our tests on 74 crystals, none a known magnet or with a U, 83 quadrupole couplings lay typically 10% from the measured ones, but small ones can be far off, and in four salts with nearly degenerate d orbitals Fe's Mössbauer splittings were mostly 1.6 to 3 times too large."}, "notes": ["The gradients are for atoms at rest. Vzz is the tensor's principal value of largest size. A coupling is the size of eQVzz/h, for the isotope's tabulated quadrupole moment Q (Stone, IAEA, INDC(NDS)-0833, 2021). A site's number counts its element's sites in the structure's order.", "The gradients are those of the magnetic state, whose order, uneven filling of the orbitals or slight distortion can give a site a gradient or an asymmetry that the structure's symmetry forbids. Where it makes a site's atoms differ, the largest is given. An NQR line leaves out the hyperfine field of that order, which would split it.", "The remaining notes are on the crystal's structure and ground state.", "r²SCAN can give a metal moments that are too large, or that the real one lacks, and can choose the wrong order."], "caution": "Some of these results are doubtful; see the notes after them.", "structure": {"cell": {"a": 10.92, "b": 4.074, "c": 14, "beta": 110.12}, "sites": [["Y", "4i", 0.0167, 0, 0.3784], ["Y", "4i", 0.1091, 0, 0.9204], ["Y", "4i", 0.2385, 0, 0.2301], ["Cu", "4i", 0.3767, 0, 0.4574], ["Cu", "4i", 0.4015, 0, 0.923], ["Cu", "4i", 0.4554, 0, 0.7629], ["Al", "4i", 0.2563, 0, 0.5838]], "relaxed_in": "r²SCAN", "starting_structure": "a calculated one from the Alexandria database"}, "values": {"sites": {"Y1": {"Vzz_1e21_V_per_m2": 4.43, "asymmetry": 0.32}, "Y2": {"Vzz_1e21_V_per_m2": 2.91, "asymmetry": 0.95}, "Y3": {"Vzz_1e21_V_per_m2": 2.7, "asymmetry": 0.93}, "Cu1": {"Vzz_1e21_V_per_m2": 2.39, "asymmetry": 0.56, "Vzz_axis": "along c", "isotope": "63Cu", "quadrupole_coupling_size_MHz": 12.7, "highest_NQR_line_MHz": 6.69}, "Cu2": {"Vzz_1e21_V_per_m2": 3.2, "asymmetry": 0.77, "Vzz_axis": "along b", "isotope": "63Cu", "quadrupole_coupling_size_MHz": 17.0, "highest_NQR_line_MHz": 9.32}, "Cu3": {"Vzz_1e21_V_per_m2": -3.32, "asymmetry": 0.54, "Vzz_axis": "towards a neighbouring Al", "isotope": "63Cu", "quadrupole_coupling_size_MHz": 17.7, "highest_NQR_line_MHz": 9.25}, "Al": {"Vzz_1e21_V_per_m2": 1.5, "asymmetry": 0.98, "isotope": "27Al", "quadrupole_coupling_size_MHz": 5.32, "highest_NQR_line_MHz": 1.41}}}, "ground_state": {"method": "r²SCAN", "program": "dft", "energy_above_hull_meV_per_atom": 50, "magnetic_order": "ferromagnetic", "kind_of_order_is_decided_in_this_method": false}, "notes_on_the_results": {"notes": ["By Löwdin's projections, Cu1's d orbitals hold 9.68 electrons, and dxy + dx²−y² − (dxz + dyz)/2 − dz² is +0.01, with z along the axis of Vzz; Cu2's d orbitals hold 9.72 electrons, and dxy + dx²−y² − (dxz + dyz)/2 − dz² is 0.00, with z along the axis of Vzz; Cu3's d orbitals hold 9.70 electrons, and dxy + dx²−y² − (dxz + dyz)/2 − dz² is 0.00, with z along the axis of Vzz. These counts move charge from anions to cations, so they compare only between sites with like neighbours, and to about 0.03 electron. A positive imbalance makes Vzz more positive, but uneven p orbitals, which aren't counted, often outweigh it.", "At Y1, Y2, Y3 and Al, a coarser mesh of k-points may change the gradient by up to a quarter, or by 0.04 × 10²¹ V/m² where it is small.", "Where the asymmetry is near 1, Vzz's sign and axis say little.", "The remaining notes are on the crystal's structure and ground state.", "The magnetic order is undecided, since a rougher run with opposed spins, which are slight within the atomic spheres, ended near or below parallel spins and wasn't followed up."]}, "run_times": {"this_property": ["r²SCAN single point with electric field gradients, 2 runs (14 atoms, spin-polarised): 93 s (288 k-points) and 3.9 min (735 k-points) on 16 vCPUs (Intel Xeon).", "r²SCAN single point (14 atoms, 288 k-points, spin-polarised): 2.9 min on 16 vCPUs (Intel Xeon).", "Together these used 2.2 vCPU-hours."]}}